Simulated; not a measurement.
{"formula": "Ba2Ir3CuSb4", "space_group": "P-4m2", "property": "orbital make-up of the electronic states", "method": {"name": "r²SCAN, with Löwdin's projections of the states", "program": "our DFT code", "known_error": "In our tests on 61 crystals, our DFT code and VASP agreed within 0.05 eV on a centre and 1 point on a share nine times in ten, but another choice of orbitals often changes a share by 10 to 60% of itself, and typically moves a centre by 0.1 eV, or by 0.3 for an early metal's d and 0.7 for a metal's p."}, "notes": ["Our DFT code projects the states on free atoms' orbitals, made orthogonal by Löwdin's method, and our own script averages over energy, so counts and shares are approximate.", "A shell's centre is the mean energy of the middle 80% of its filled states, over all its element's atoms, and its marks are the means around their 10% and 90% points. Its count includes its share of the bonds, so a formally empty shell has one too.", "Energies are from the Fermi level, and states are counted down to −12 eV, or −17 for Ba 5p, Sb 5s and Sb 5p. A shell may have gaps between its marks, so its centre is a mean and needn't be a level. Weight in a distant band can pull a mark far out, and the centre too.", "Densities of states are of both spins, and are converged to about 5%, except beside narrow peaks and in dips. Those at the Fermi level are averaged over about 0.1 eV, so beside a steep edge they take in its tail.", "The rest of the states lies in shells that aren't named, such as most elements' outer s, or in no orbital, as between the atoms. Most metals' empty p shells aren't projected on, so their neighbours' counts and shares take in part of that weight.", "The empty d shell of Ba is projected on for the shares, and not for the counts.", "The d shell of Ba is wide enough to take in part of the neighbours' states, so its weight at the Fermi level can be too high.", "These states are calculated without spin–orbit coupling, which would split Ba 5p, Ir 5d and Sb 5p."], "structure": {"cell": {"a": 4.731, "c": 10.419}, "sites": [["Ba", "2g", 0, 0.5, 0.2463], ["Ir", "1a", 0, 0, 0], ["Ir", "2g", 0, 0.5, 0.6167], ["Cu", "1b", 0.5, 0.5, 0], ["Sb", "1c", 0.5, 0.5, 0.5], ["Sb", "1d", 0, 0, 0.5], ["Sb", "2g", 0, 0.5, 0.875]], "relaxed_in": "r²SCAN", "starting_structure": "a calculated one from the Alexandria database"}, "values": {"filled_shells": {"Ba 5p": {"electrons_per_atom": 6.0, "centre_eV": -13.25, "lower_mark_eV": -13.5, "upper_mark_eV": -11.9}, "Ir 5d": {"electrons_per_atom": 8.3, "centre_eV": -2.44, "lower_mark_eV": -4.5, "upper_mark_eV": -0.8}, "Cu 3d": {"electrons_per_atom": 9.8, "centre_eV": -3.0, "lower_mark_eV": -3.8, "upper_mark_eV": -2.3}, "Sb 5s": {"electrons_per_atom": 1.7, "centre_eV": -9.88, "lower_mark_eV": -11.5, "upper_mark_eV": -5.1}, "Sb 5p": {"electrons_per_atom": 3.6, "centre_eV": -3.59, "lower_mark_eV": -6.2, "upper_mark_eV": -0.7}}, "states_at_the_fermi_level_per_eV_per_atom": 0.5, "mean_states_per_eV_per_atom_in_ranges_from_the_fermi_level": {"−1.5 to 0 eV": 0.7, "−0.3 to 0 eV": 0.6, "0 to 0.3 eV": 0.44, "0 to 1.5 eV": 0.37}, "shares_at_the_fermi_level_percent": {"Ir 5d": 37, "Sb 5p": 32, "Ba 5d": 16, "Sb 5s": 3, "Cu 3d": 3, "the rest": 9}, "states_at_the_fermi_level_per_eV_per_atom_of_its_element": {"Ba 5d": 0.4, "Ir 5d": 0.62, "Cu 3d": 0.15, "Sb 5s": 0.039, "Sb 5p": 0.41}}, "ground_state": {"method": "r²SCAN", "program": "our DFT code", "energy_above_hull_meV_per_atom": 63, "magnetic_order": "none"}, "notes_on_the_results": {"notes": ["Within 1.5 eV of the Fermi level the density of states, per eV and atom and averaged over about 0.1 eV, is highest (0.82) at −1.10 eV. Within 1.5 eV of the Fermi level it is lowest (0.23) at +1.45 eV."]}, "run_times": {"this_property": ["Our DFT code, r²SCAN single point with density of states, 2 runs (10 atoms, 256 k-points, 1,372-point k-mesh for the density of states): 42 to 43 s each on 16 vCPUs (AMD EPYC).", "Of these, the runs added for the analysis of the shells (methods run: r²SCAN) used 11 vCPU-minutes.", "Of these, the runs added for the analysis of the Fermi level (methods run: r²SCAN) used 11 vCPU-minutes.", "A calculation may also rest on runs that weren't added for it."]}}